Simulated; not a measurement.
{"formula": "KPbYBr6", "space_group": "P-31c", "property": "electric field gradients and quadrupole couplings", "method": {"name": "r²SCAN+rVV10", "program": "dft", "known_error": "In our tests on 74 crystals, 83 quadrupole couplings of various elements lay typically 10% from the measured ones, and within 25% four times in five, though small ones can be far off."}, "notes": ["The gradients are for atoms at rest. Vzz is the tensor's principal value of largest size. A coupling is the size of eQVzz/h, for the isotope's tabulated quadrupole moment Q (Stone, IAEA, INDC(NDS)-0833, 2021).", "Spin–orbit coupling is left out, which can move the gradients at and beside Pb. In our tests it moved some heavy elements' by next to nothing, and Bi's in Bi₂Se₃ by over half.", "We haven't compared a gradient at Pb with measurement, so the known error doesn't cover it.", "The remaining notes are on the crystal's structure and ground state.", "The gap of a halide in r²SCAN+rVV10 is typically 25 to 35% too narrow, by our tests.", "With spin–orbit coupling a gap in r²SCAN+rVV10 is usually too narrow, so it needn't be nearer the real one than the gap without."], "structure": {"cell": {"a": 7.538, "c": 13.392}, "sites": [["K", "2b", 0, 0, 0], ["Pb", "2c", "1/3", "2/3", 0.25], ["Y", "2d", "2/3", "1/3", 0.25], ["Br", "12i", 0.0224, 0.3745, 0.6285]], "relaxed_in": "r²SCAN+rVV10", "starting_structure": "a calculated one from the Alexandria database"}, "values": {"sites": {"K": {"Vzz_1e21_V_per_m2": 0.23, "asymmetry": 0.0, "isotope": "39K", "quadrupole_coupling_size_MHz": 0.332, "highest_NQR_line_MHz": 0.166}, "Pb": {"Vzz_1e21_V_per_m2": 3.32, "asymmetry": 0.0}, "Y": {"Vzz_1e21_V_per_m2": -0.044, "asymmetry": 0.0}, "Br": {"Vzz_1e21_V_per_m2": -11.1, "asymmetry": 0.35, "Vzz_axis": "at 86° to its shortest bond (to Y)", "isotope": "79Br", "quadrupole_coupling_size_MHz": 82.9, "highest_NQR_line_MHz": 42.3}}}, "ground_state": {"method": "r²SCAN+rVV10", "program": "dft", "energy_above_hull_meV_per_atom": 25, "magnetic_order": "none"}, "notes_on_the_results": {"notes": ["By Löwdin's projections, Br's p orbital along the axis of Vzz holds 1.90 electrons, and the two across it 1.79 each on average. These counts move charge from anions to cations, so they compare only between sites with like neighbours, and to about 0.03 electron. In our tests an imbalance of under 0.2 electron followed the gradient poorly."]}, "run_times": {"this_property": ["r²SCAN+rVV10 single point with electric field gradients (18 atoms, 75 k-points): 9 s on 16 vCPUs (AMD EPYC).", "r²SCAN+rVV10 single point (18 atoms, 75 k-points): 12 s on 16 vCPUs (AMD EPYC).", "Together these used 5.6 vCPU-minutes."]}}